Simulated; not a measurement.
{"formula": "PdPb2", "space_group": "I4/mcm", "property": "relaxed structure and ground state", "method": {"name": "BLYP", "program": "dft", "in_general": "The crystal is relaxed with density functional theory in a plane-wave PAW code, using BLYP, a GGA functional, with spin. DFT starts from a learned potential's guess (PET-MAD or PET-OMat) where that lies near the starting structure, and from the starting structure too where the guess goes far. A few collinear magnetic orders are tried wherever a moment survives, and the relaxation keeps the starting symmetry unless such an order lowers it. All this is at 0 K, for perfectly ordered crystals, without zero-point energy, spin–orbit coupling, a Hubbard U or long-range dispersion forces."}, "structure": {"cell": {"a": 7.183, "c": 6.155}, "sites": [["Pd", "4a", 0, 0, 0.25], ["Pb", "8h", 0.1637, 0.6637, 0]], "relaxed_in": "BLYP", "starting_structure": "a measured one from the Crystallography Open Database", "before_relaxation": {"space_group": "I4/mcm", "cell": {"a": 6.865, "c": 5.844}, "sites": [["Pd", "4a", 0, 0, 0.25], ["Pb", "8h", 0.1636, 0.6636, 0]]}}, "values": {"volume_Å3_per_atom": 26.46, "density_g_per_cm3": 10.9, "formation_energy_eV_per_atom": -0.18, "band_gap_eV": 0.0, "magnetic_order": "none"}, "measured": ["Measured at an unlisted temperature: a = 6.865 Å and c = 5.844 Å (Havinga et al., Journal of the Less-Common Metals 27, 169, 1972; COD 1524520). The relaxed volume is 15.3% larger. In the measured cell, the relaxed fractional coordinates put every atom within 0.01 Å of its measured place."], "notes_on_the_results": {"notes": ["Relaxed PdPb₂: space group I4/mcm, 6 atoms in the primitive cell, 26.46 Å³ per atom, 10.90 g/cm³", "Neighbours: Pd has 2 Pd at 3.08 Å and 8 Pb at 3.10 Å. Pb has 4 Pd at 3.10 Å and 11 Pb at 3.32 to 3.87 Å.", "Formation energy: −0.180 eV per atom, from fcc Pd (space group Fm-3m, ferromagnetic in BLYP, unlike the real metal) and fcc Pb (space group Fm-3m).", "Magnetism: no moments. No lower state came from starting with parallel or opposed spins.", "Band gap (BLYP): none, so it is a metal. The density of states at the Fermi level, averaged over about 0.1 eV, is 0.62 per eV per atom."]}, "run_times": {"this_calculation": ["BLYP single point, 11 runs: from 3 s (6 atoms, 192 k-points, light settings) to 18 s (12 atoms, 96 k-points, spin-polarised, light settings) on 4 vCPUs, summing to 1.8 min.", "BLYP single point (12 atoms, 108 k-points, spin-polarised, light settings): 6 s on 16 vCPUs (AMD EPYC).", "BLYP relaxation, 2 runs (6 atoms): 20 s (256 k-points, 5 steps) and 28 s (576 k-points, 4 steps) on 4 vCPUs (Intel Xeon).", "BLYP single point with band energies (6 atoms, 7×7×7 k-mesh, bands at 146 k-points): 25 s on 4 vCPUs (Intel Xeon).", "Together these used 13 vCPU-minutes."]}}